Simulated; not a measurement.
{"subject": "Diffusion of Ir along the Σ9 (114)[1-10] symmetric tilt boundary of Mo (bcc)", "series": ["Solutes and the host's own atoms diffusing along the Σ9 (114)[1-10] symmetric tilt boundary of Mo (bcc), in which the moving element changes", "Diffusion of Ir along grain boundaries of Mo (bcc), in which the boundary changes", "Diffusion of Ir along the Σ9 (114)[1-10] symmetric tilt boundary of metals, in which the host changes"], "method": "Plane-wave PAW r²SCAN, at a cutoff of 570 eV, with no spin–orbit coupling, zero-point energy, tunnelling or entropy. The periodic cell has 144 sites and one defect, 8.9 Å from its images. Its size is fixed, as are the atoms at its second boundary, 13.6 Å away. The perfect crystal's cell has 128 sites, and meshes that are about as dense. A learned potential proposed the defect's forms and the hops between them, some of several atoms at once, within about 4.5 Å of the boundary. An optimiser of ours then relaxed on r²SCAN's forces the forms that might be lowest, and the forms and saddles of the lowest routes, aiming at 0.03 eV/Å, on 5 k-points and with a Gaussian smearing of 0.25 eV. Those runs had no spin. It passed by those of the host's hops that the potential, corrected by the case's DFT results, put about 0.3 eV or more under their route's top. Hops in which atoms pass from site to site in a ring round the cell were left out. Each relaxed hop was traced from end to end, in steps that move no atom by more than about 1 Å, so a short one may have no points but its ends and its top. No frequencies were calculated. Each energy is a single point on 24 k-points, with a search for lower electronic states, extrapolated from a smearing of 0.15 eV. There the program solves a few k-points and interpolates to the rest, and the search's trials take a coarser mesh. The other methods are such single points on r²SCAN's deciding structures, on 24 k-points, scaled to their own volume of Mo: PBEsol (330 eV, lengths × 0.9932) and RPBE (330 eV, lengths × 1.008). Lengths, charges and moments are r²SCAN's. A route is a chain of hops that carries Ir on without end, at least partly along the named direction, and its migration barrier is its highest point over that defect's lowest form. A guest and its vacancy or extra atom travel together, within about half the cell's width, so routes on which they part are left out. Each activation energy counts from the lowest state in its own cell, so where the boundary binds the mover it can have a higher one than the crystal and still carry more. An activation energy adds the cost of forming that defect from the lowest state of Ir in the same cell, with the host's atoms taken from or given to the perfect crystal.", "known_errors": "In random cases without a gap, a second search, twice as hard and on another potential, changed the easiest direction's value by 0.03 eV on average (2% of the mean value), and by over 0.1 eV in 4 of 32, and the other direction's by 0.02 eV on average (1% of the mean value), and by over 0.1 eV in 3 of 32. In tests, mostly of metals' grain boundaries, a new search in a cell of about twice the area changed the easiest direction's value by 0.15 eV on average (8% of the mean value), and by over 0.1 eV in 7 of 12, and the other direction's by 0.13 eV on average (6% of the mean value), and by over 0.1 eV in 3 of 11. One ordered boundary or interface at 0 K isn't a real one, which is more disordered and has many routes.", "lab_check": "This sort missed its lab check, of activation energies in metals. Differences between guests in one metal were off by 0.41 eV, or 148% of their measured size. Differences between metals' self-diffusion were off by 0.50 eV, or 54% of their measured size. Most guests' measurements are of the triple product, which includes segregation, and were compared with the route's top over the guest in the perfect crystal. The median of three of our higher-energy boundaries stood for a polycrystal. Each was taken in its easiest direction, though a real polycrystal needs the harder ones too.", "clean_boundary": {"method": "r²SCAN", "crystal": "bcc", "sigma": 9, "disorientation_deg": 38.94, "energy_J_m2": 2.092, "excess_volume_A": 0.28, "work_of_separation_J_m2": 4.62, "roomiest_hole_radius_A": 2.16, "roomiest_hole_radius_in_the_bulk_A": 1.76, "repeat_in_coincidence_cells": 1, "found_by": "A search of 4,079 trials on interatomic potentials, ranked by the learned PET-MAD, varied the grains' slide, the boundary's number of atoms and its repeat, at the crystal's composition. r²SCAN relaxed the lowest candidates, and this is the lowest of those that ended soundly, or the simplest that ties with it."}, "in_the_perfect_crystal": [{"defect": "Ir on a site", "searched": {"PET-MAD": {"starts": 5, "forms": 1}, "r²SCAN": {"forms": 1}}, "forms": [{"form": "A", "Ir": {"neighbours_A": {"Mo": [2.76, 2.76, 2.76, 2.76, 2.76, 2.76, 2.76, 2.76, 3.1, 3.11, 3.11, 3.11, 3.11, 3.11]}, "next_atom_beyond_those_A": 4.45, "Voronoi_volume_A3": 15.9, "from_the_nearest_Mo_site_A": 0.0, "Bader_charge_e": -1.39}, "over_the_lowest_form_eV": {"r²SCAN": 0.0}}], "lowest_form_over_the_lowest_state_of_Ir_here_eV": {"r²SCAN": 0.0, "PBEsol": 0.0, "RPBE": 0.0}}, {"defect": "Ir in place of Mo, with one Mo vacancy", "searched": {"PET-MAD": {"starts": 25, "forms": 5, "paths": 10}, "r²SCAN": {"forms": 2, "paths": 2, "further_tops_looked_at": 1}}, "forms": [{"form": "A", "Ir": {"neighbours_A": {"Mo": [2.73, 2.73, 2.73, 2.73, 2.75, 2.75, 2.75, 3.09, 3.09, 3.09, 3.13, 3.13, 3.13]}, "next_atom_beyond_those_A": 4.43, "Voronoi_volume_A3": 17.1, "from_the_nearest_Mo_site_A": 0.01, "Bader_charge_e": -1.34}, "emptiest_Mo_site_before_it_was_emptied": {"neighbours_A": {"Mo": [2.73, 2.73, 2.73, 2.73, 2.73, 2.73, 2.73, 2.73, 3.15, 3.15, 3.15, 3.15, 3.15, 3.15]}, "next_atom_beyond_those_A": 4.46, "Voronoi_volume_A3": 15.6}, "nearest_atom_to_that_site_now_A": 2.67, "Ir_to_that_A": 2.72, "over_the_lowest_form_eV": {"r²SCAN": 0.0}}, {"form": "B", "Ir": {"neighbours_A": {"Mo": [2.72, 2.72, 2.72, 2.72, 2.78, 2.78, 2.78, 2.78, 3.1, 3.11, 3.11, 3.11, 3.17]}, "next_atom_beyond_those_A": 4.39, "Voronoi_volume_A3": 16.1, "from_the_nearest_Mo_site_A": 0.04, "Bader_charge_e": -1.44}, "emptiest_Mo_site_before_it_was_emptied": {"neighbours_A": {"Mo": [2.73, 2.73, 2.73, 2.73, 2.73, 2.73, 2.73, 2.73, 3.15, 3.15, 3.15, 3.15, 3.15, 3.15]}, "next_atom_beyond_those_A": 4.46, "Voronoi_volume_A3": 15.6}, "nearest_atom_to_that_site_now_A": 2.71, "Ir_to_that_A": 3.11, "over_the_lowest_form_eV": {"r²SCAN": 0.31}}], "lowest_form_over_the_lowest_state_of_Ir_here_eV": {"r²SCAN": 2.52, "PBEsol": 2.48, "RPBE": 2.27}, "main_hops": [{"hop": 1, "between_forms": ["A", "A"], "atoms_that_move_A": [["Ir", 2.71]], "Ir_at_the_top": {"neighbours_A": {"Mo": [2.66, 2.66, 2.66, 2.66, 2.66, 2.66]}, "next_atom_beyond_those_A": 3.35, "Voronoi_volume_A3": 19.0, "Bader_charge_e": -1.11}, "top_over_its_two_ends_eV": {"r²SCAN": [1.16, 1.16]}, "top_over_the_lowest_form_eV": {"r²SCAN": 1.16}}, {"hop": 2, "between_forms": ["A", "B"], "atoms_that_move_A": [["Mo", 2.66]], "Mo_at_the_top": {"neighbours_A": {"Mo": [2.65, 2.65, 2.65, 2.65, 2.73], "Ir": [2.65]}, "next_atom_beyond_those_A": 3.26, "Voronoi_volume_A3": 19.2, "Bader_charge_e": 0.27}, "top_over_its_two_ends_eV": {"r²SCAN": [1.26, 0.95]}, "top_over_the_lowest_form_eV": {"r²SCAN": 1.26}}], "lowest_route_in_any_direction": {"hops_in_a_repeat": 5, "repeat_A": 2.74, "highest_hop": 2, "migration_barrier_eV": {"r²SCAN": 1.26, "PBEsol": 1.14, "RPBE": 1.09}}}, {"defect": "Ir as an interstitial, or on a site beside an interstitial Mo atom", "not_calculated": "The learned potential put this defect's forms, and any routes that it found, over 1 eV above another's."}], "at_the_boundary": [{"defect": "Ir on a site", "searched": {"PET-MAD": {"starts": 28, "forms": 13}, "r²SCAN": {"forms": 2}}, "forms": [{"form": "A", "Ir": {"height_A": 0.09, "neighbours_A": {"Mo": [2.52, 2.57, 2.67, 2.67, 2.68, 2.68, 2.7, 2.93, 2.93, 2.96, 2.97]}, "next_atom_beyond_those_A": 4.19, "Voronoi_volume_A3": 14.8, "from_the_nearest_Mo_site_A": 0.03, "Bader_charge_e": -1.54}, "over_the_lowest_form_eV": {"r²SCAN": 0.0}}, {"form": "B", "Ir": {"height_A": 0.12, "neighbours_A": {"Mo": [2.54, 2.56, 2.68, 2.68, 2.68, 2.68, 2.7, 2.92, 2.95, 2.96, 2.96]}, "next_atom_beyond_those_A": 4.2, "Voronoi_volume_A3": 14.8, "from_the_nearest_Mo_site_A": 0.04, "Bader_charge_e": -1.54}, "over_the_lowest_form_eV": {"r²SCAN": 0.02}}], "lowest_form_over_the_lowest_state_of_Ir_here_eV": {"r²SCAN": 0.0, "PBEsol": 0.0, "RPBE": 0.0}}, {"defect": "Ir in place of Mo, with one Mo vacancy", "searched": {"PET-MAD": {"starts": 284, "forms": 276, "paths": 379}, "r²SCAN": {"forms": 24, "paths": 11, "further_tops_looked_at": 17}}, "forms": [{"form": "A", "Ir": {"height_A": 0.08, "neighbours_A": {"Mo": [2.55, 2.59, 2.66, 2.66, 2.67, 2.67, 2.71, 2.89, 2.91, 2.94, 2.94]}, "next_atom_beyond_those_A": 4.19, "Voronoi_volume_A3": 14.8, "from_the_nearest_Mo_site_A": 0.02, "Bader_charge_e": -1.54}, "emptiest_Mo_site_before_it_was_emptied": {"height_A": 1.26, "neighbours_A": {"Mo": [2.64, 2.64, 2.67, 2.67, 2.67, 2.67, 2.73, 3.07, 3.14, 3.19, 3.19, 3.38, 3.38]}, "next_atom_beyond_those_A": 4.15, "Voronoi_volume_A3": 16.3}, "nearest_atom_to_that_site_now_A": 1.51, "Ir_to_that_A": 6.22, "host_atoms_well_off_their_sites": 1, "over_the_lowest_form_eV": {"r²SCAN": 0.0}}, {"form": "B", "Ir": {"height_A": 0.12, "neighbours_A": {"Mo": [2.57, 2.58, 2.65, 2.66, 2.68, 2.68, 2.71, 2.88, 2.91, 2.93, 2.94]}, "next_atom_beyond_those_A": 4.21, "Voronoi_volume_A3": 14.8, "from_the_nearest_Mo_site_A": 0.05, "Bader_charge_e": -1.54}, "emptiest_Mo_site_before_it_was_emptied": {"height_A": 1.47, "neighbours_A": {"Mo": [2.63, 2.64, 2.67, 2.67, 2.68, 2.68, 2.73, 2.85, 3.07, 3.17, 3.17, 3.29, 3.29]}, "next_atom_beyond_those_A": 4.32, "Voronoi_volume_A3": 15.7}, "nearest_atom_to_that_site_now_A": 1.67, "Ir_to_that_A": 6.3, "host_atoms_well_off_their_sites": 1, "over_the_lowest_form_eV": {"r²SCAN": 0.01}}, {"form": "C", "Ir": {"height_A": 0.01, "neighbours_A": {"Mo": [2.49, 2.57, 2.61, 2.64, 2.69, 2.7, 2.82, 2.94, 3.01, 3.04, 3.08]}, "next_atom_beyond_those_A": 4.03, "Voronoi_volume_A3": 15.4, "from_the_nearest_Mo_site_A": 0.11, "Bader_charge_e": -1.45}, "emptiest_Mo_site_before_it_was_emptied": {"height_A": 1.94, "neighbours_A": {"Mo": [2.55, 2.64, 2.66, 2.7, 2.7, 2.79, 3.1, 3.1, 3.13, 3.19, 3.19, 3.21, 3.21]}, "next_atom_beyond_those_A": 4.03, "Voronoi_volume_A3": 16.7}, "nearest_atom_to_that_site_now_A": 1.54, "Ir_to_that_A": 4.27, "host_atoms_well_off_their_sites": 1, "over_the_lowest_form_eV": {"r²SCAN": 0.07}}, {"form": "D", "Ir": {"height_A": 1.46, "neighbours_A": {"Mo": [2.57, 2.59, 2.63, 2.66, 2.68, 2.72, 2.92, 2.95, 3.03, 3.13]}, "next_atom_beyond_those_A": 3.28, "Voronoi_volume_A3": 16.4, "from_the_nearest_Mo_site_A": 0.06, "Bader_charge_e": -1.4}, "emptiest_Mo_site_before_it_was_emptied": {"height_A": 0.08, "neighbours_A": {"Mo": [2.55, 2.6, 2.64, 2.67, 2.67, 2.67, 2.67, 2.96, 2.97, 3.07, 3.07]}, "next_atom_beyond_those_A": 4.21, "Voronoi_volume_A3": 15.1}, "nearest_atom_to_that_site_now_A": 2.26, "Ir_to_that_A": 2.62, "over_the_lowest_form_eV": {"r²SCAN": 0.27}}, {"form": "E", "Ir": {"height_A": 0.15, "neighbours_A": {"Mo": [2.54, 2.56, 2.56, 2.66, 2.67, 2.69, 2.8, 2.94, 2.96, 3.03]}, "next_atom_beyond_those_A": 4.07, "Voronoi_volume_A3": 15.9, "from_the_nearest_Mo_site_A": 0.08, "Bader_charge_e": -1.48}, "emptiest_Mo_site_before_it_was_emptied": {"height_A": 1.47, "neighbours_A": {"Mo": [2.63, 2.64, 2.67, 2.67, 2.68, 2.68, 2.73, 2.85, 3.07, 3.17, 3.17, 3.29, 3.29]}, "next_atom_beyond_those_A": 4.32, "Voronoi_volume_A3": 15.7}, "nearest_atom_to_that_site_now_A": 2.42, "Ir_to_that_A": 2.62, "over_the_lowest_form_eV": {"r²SCAN": 0.38}}, {"form": "F", "Ir": {"height_A": 2.2, "neighbours_A": {"Mo": [2.53, 2.62, 2.67, 2.67, 2.68, 2.83, 3.01, 3.04, 3.05, 3.15, 3.21, 3.23, 3.32]}, "next_atom_beyond_those_A": 4.1, "Voronoi_volume_A3": 16.4, "from_the_nearest_Mo_site_A": 0.15, "Bader_charge_e": -1.34}, "emptiest_Mo_site_before_it_was_emptied": {"height_A": 0.08, "neighbours_A": {"Mo": [2.55, 2.6, 2.64, 2.67, 2.67, 2.67, 2.67, 2.96, 2.97, 3.07, 3.07]}, "next_atom_beyond_those_A": 4.21, "Voronoi_volume_A3": 15.1}, "nearest_atom_to_that_site_now_A": 2.22, "Ir_to_that_A": 4.42, "over_the_lowest_form_eV": {"r²SCAN": 0.89}}, {"form": "G", "Ir": {"height_A": 2.14, "neighbours_A": {"Mo": [2.61, 2.65, 2.72, 2.72, 2.83, 2.97, 2.97, 3.1, 3.18, 3.19, 3.28, 3.28]}, "next_atom_beyond_those_A": 4.03, "Voronoi_volume_A3": 19.1, "from_the_nearest_Mo_site_A": 0.07, "Bader_charge_e": -1.19}, "emptiest_Mo_site_before_it_was_emptied": {"height_A": 1.47, "neighbours_A": {"Mo": [2.63, 2.64, 2.67, 2.67, 2.68, 2.68, 2.73, 2.85, 3.07, 3.17, 3.17, 3.29, 3.29]}, "next_atom_beyond_those_A": 4.32, "Voronoi_volume_A3": 15.7}, "nearest_atom_to_that_site_now_A": 2.4, "Ir_to_that_A": 2.61, "over_the_lowest_form_eV": {"r²SCAN": 1.39}}], "lowest_form_over_the_lowest_state_of_Ir_here_eV": {"r²SCAN": 1.59, "PBEsol": 1.54, "RPBE": 1.46}, "main_hops": [{"hop": 1, "between_forms": ["one that isn't listed", "D"], "atoms_that_move_A": [["Mo", 2.25]], "Mo_at_the_top": {"height_A": 0.3, "neighbours_A": {"Ir": [2.49], "Mo": [2.49, 2.57, 2.64]}, "next_atom_beyond_those_A": 3.02, "Voronoi_volume_A3": 18.1, "Bader_charge_e": 0.18}, "top_over_the_lowest_form_eV": {"r²SCAN": 1.41}}, {"hop": 2, "between_forms": ["E", "D"], "atoms_that_move_A": [["Ir", 2.57]], "Ir_at_the_top": {"height_A": 0.72, "neighbours_A": {"Mo": [2.44, 2.51, 2.55, 2.72, 2.77, 2.98, 3.03]}, "next_atom_beyond_those_A": 3.11, "Voronoi_volume_A3": 17.1, "Bader_charge_e": -1.31}, "top_over_its_two_ends_eV": {"r²SCAN": [1.11, 1.23]}, "top_over_the_lowest_form_eV": {"r²SCAN": 1.5}}, {"hop": 3, "between_forms": ["F", "one that isn't listed"], "atoms_that_move_A": [["Mo", 2.41], ["Mo", 1.31]], "Mo_at_the_top": {"height_A": 0.85, "neighbours_A": {"Mo": [2.41, 2.48, 2.59, 2.66, 2.89, 3.0]}, "next_atom_beyond_those_A": 3.11, "Voronoi_volume_A3": 17.8, "Bader_charge_e": -0.1}, "top_over_the_lowest_form_eV": {"r²SCAN": 1.9}}, {"hop": 4, "between_forms": ["G", "F"], "atoms_that_move_A": [["Mo", 2.4]], "Mo_at_the_top": {"height_A": 0.71, "neighbours_A": {"Mo": [2.39, 2.52, 2.59, 2.63, 2.88], "Ir": [3.04]}, "next_atom_beyond_those_A": 3.11, "Voronoi_volume_A3": 17.8, "Bader_charge_e": 0.01}, "top_over_its_two_ends_eV": {"r²SCAN": [0.57, 1.08]}, "top_over_the_lowest_form_eV": {"r²SCAN": 1.97}}], "lowest_route_along_[1-10]": {"hops_in_a_repeat": 10, "repeat_A": {"[1-10]": 4.46, "[22-1]": 0.0}, "highest_hop": 2, "migration_barrier_eV": {"r²SCAN": 1.5, "PBEsol": 1.43, "RPBE": 1.37}}, "lowest_route_along_[22-1]": {"hops_in_a_repeat": 19, "repeat_A": {"[1-10]": 2.23, "[22-1]": 4.73}, "highest_hop": 4, "migration_barrier_eV": {"r²SCAN": 1.97, "PBEsol": 1.86, "RPBE": 1.79}}}, {"defect": "Ir as an interstitial, or on a site beside an interstitial Mo atom", "searched": {"PET-MAD": {"starts": 187, "forms": 97, "paths": 847}, "r²SCAN": {"forms": 21, "paths": 14, "further_tops_looked_at": 64}}, "forms": [{"form": "A", "Ir": {"height_A": 0.09, "neighbours_A": {"Mo": [2.38, 2.52, 2.54, 2.6, 2.61, 2.61, 2.75]}, "next_atom_beyond_those_A": 3.3, "Voronoi_volume_A3": 15.5, "from_the_nearest_Mo_site_A": 1.32, "Bader_charge_e": -1.23}, "host_atoms_well_off_their_sites": 1, "over_the_lowest_form_eV": {"r²SCAN": 0.0}}, {"form": "B", "Ir": {"height_A": 0.09, "neighbours_A": {"Mo": [2.38, 2.52, 2.54, 2.6, 2.6, 2.61, 2.75]}, "next_atom_beyond_those_A": 3.3, "Voronoi_volume_A3": 15.5, "from_the_nearest_Mo_site_A": 1.33, "Bader_charge_e": -1.23}, "host_atoms_well_off_their_sites": 1, "over_the_lowest_form_eV": {"r²SCAN": 0.0}}, {"form": "C", "Ir": {"height_A": 0.1, "neighbours_A": {"Mo": [2.38, 2.53, 2.53, 2.6, 2.61, 2.61, 2.74]}, "next_atom_beyond_those_A": 3.31, "Voronoi_volume_A3": 15.5, "from_the_nearest_Mo_site_A": 1.33, "Bader_charge_e": -1.23}, "host_atoms_well_off_their_sites": 1, "over_the_lowest_form_eV": {"r²SCAN": 0.02}}, {"form": "D", "Ir": {"height_A": 0.1, "neighbours_A": {"Mo": [2.38, 2.53, 2.53, 2.6, 2.61, 2.61, 2.75]}, "next_atom_beyond_those_A": 3.31, "Voronoi_volume_A3": 15.5, "from_the_nearest_Mo_site_A": 1.32, "Bader_charge_e": -1.23}, "host_atoms_well_off_their_sites": 1, "over_the_lowest_form_eV": {"r²SCAN": 0.02}}, {"form": "E", "Ir": {"height_A": 1.29, "neighbours_A": {"Mo": [2.32, 2.47, 2.56, 2.56, 2.68, 2.7, 2.77]}, "next_atom_beyond_those_A": 3.06, "Voronoi_volume_A3": 15.0, "from_the_nearest_Mo_site_A": 0.99, "Bader_charge_e": -1.31}, "Mo_atom_farthest_off_a_site": {"height_A": 1.03, "neighbours_A": {"Ir": [2.32], "Mo": [2.48, 2.56, 2.57, 2.69, 2.76, 2.83]}, "next_atom_beyond_those_A": 3.11, "Voronoi_volume_A3": 15.3, "from_the_nearest_Mo_site_A": 1.34}, "Ir_to_that_A": 2.32, "host_atoms_well_off_their_sites": 1, "over_the_lowest_form_eV": {"r²SCAN": 1.15}}, {"form": "F", "Ir": {"height_A": 1.31, "neighbours_A": {"Mo": [2.31, 2.47, 2.57, 2.57, 2.66, 2.69, 2.83]}, "next_atom_beyond_those_A": 3.06, "Voronoi_volume_A3": 15.0, "from_the_nearest_Mo_site_A": 1.0, "Bader_charge_e": -1.29}, "Mo_atom_farthest_off_a_site": {"height_A": 1.01, "neighbours_A": {"Ir": [2.31], "Mo": [2.47, 2.56, 2.57, 2.69, 2.74, 2.81]}, "next_atom_beyond_those_A": 3.09, "Voronoi_volume_A3": 15.3, "from_the_nearest_Mo_site_A": 1.31}, "Ir_to_that_A": 2.31, "host_atoms_well_off_their_sites": 1, "over_the_lowest_form_eV": {"r²SCAN": 1.16}}, {"form": "G", "Ir": {"height_A": 1.68, "neighbours_A": {"Mo": [2.49, 2.53, 2.69, 2.69, 2.73, 2.74, 2.74, 2.88, 2.92, 2.94, 2.94, 3.0]}, "next_atom_beyond_those_A": 4.0, "Voronoi_volume_A3": 14.7, "from_the_nearest_Mo_site_A": 0.39, "Bader_charge_e": -1.43}, "Mo_atom_farthest_off_a_site": {"height_A": 0.25, "neighbours_A": {"Mo": [2.44, 2.58, 2.63, 2.63, 2.69, 2.82, 2.9, 2.91], "Ir": [2.53]}, "next_atom_beyond_those_A": 3.27, "Voronoi_volume_A3": 15.2, "from_the_nearest_Mo_site_A": 1.56}, "Ir_to_that_A": 2.53, "host_atoms_well_off_their_sites": 2, "over_the_lowest_form_eV": {"r²SCAN": 1.39}}, {"form": "H", "Ir": {"height_A": 1.26, "neighbours_A": {"Mo": [2.45, 2.6, 2.67, 2.71, 2.71, 2.71, 2.72, 3.08, 3.08, 3.13, 3.15]}, "next_atom_beyond_those_A": 3.7, "Voronoi_volume_A3": 15.8, "from_the_nearest_Mo_site_A": 0.55, "Bader_charge_e": -1.35}, "Mo_atom_farthest_off_a_site": {"height_A": 0.92, "neighbours_A": {"Mo": [2.31, 2.49, 2.6, 2.6, 2.64, 2.71, 2.87]}, "next_atom_beyond_those_A": 3.08, "Voronoi_volume_A3": 15.4, "from_the_nearest_Mo_site_A": 1.23}, "Ir_to_that_A": 3.86, "host_atoms_well_off_their_sites": 2, "over_the_lowest_form_eV": {"r²SCAN": 1.54}}], "lowest_form_over_the_lowest_state_of_Ir_here_eV": {"r²SCAN": 1.01, "PBEsol": 1.0, "RPBE": 0.85}, "main_hops": [{"hop": 1, "between_forms": ["B", "E"], "atoms_that_move_A": [["Ir", 1.77], ["Mo", 1.56]], "Ir_at_the_top": {"height_A": 0.96, "neighbours_A": {"Mo": [2.32, 2.41, 2.62, 2.7, 2.76, 2.79, 2.84, 2.94]}, "next_atom_beyond_those_A": 3.08, "Voronoi_volume_A3": 15.5, "Bader_charge_e": -1.28}, "top_over_its_two_ends_eV": {"r²SCAN": [1.51, 0.36]}, "top_over_the_lowest_form_eV": {"r²SCAN": 1.51}}, {"hop": 2, "between_forms": ["F", "D"], "atoms_that_move_A": [["Ir", 1.79], ["Mo", 1.56]], "Ir_at_the_top": {"height_A": 1.01, "neighbours_A": {"Mo": [2.31, 2.41, 2.6, 2.69, 2.79, 2.81, 2.87, 2.88]}, "next_atom_beyond_those_A": 3.11, "Voronoi_volume_A3": 15.5, "Bader_charge_e": -1.24}, "top_over_its_two_ends_eV": {"r²SCAN": [0.48, 1.62]}, "top_over_the_lowest_form_eV": {"r²SCAN": 1.64}}, {"hop": 3, "between_forms": ["H", "G"], "atoms_that_move_A": [["Mo", 1.65], ["Mo", 1.57], ["Mo", 0.98], ["Ir", 0.94]], "Ir_at_the_top": {"height_A": 1.62, "neighbours_A": {"Mo": [2.6, 2.68, 2.68, 2.69, 2.69, 2.7, 2.76, 2.81, 2.97, 3.04, 3.06, 3.19]}, "next_atom_beyond_those_A": 3.8, "Voronoi_volume_A3": 15.5, "Bader_charge_e": -1.42}, "top_over_its_two_ends_eV": {"r²SCAN": [0.85, 1.0]}, "top_over_the_lowest_form_eV": {"r²SCAN": 2.39}}], "lowest_route_along_[1-10]": {"hops_in_a_repeat": 6, "repeat_A": {"[1-10]": 4.46, "[22-1]": 0.0}, "highest_hop": 1, "migration_barrier_eV": {"r²SCAN": 1.51, "PBEsol": 1.48, "RPBE": 1.49}}, "lowest_route_along_[22-1]": {"hops_in_a_repeat": 6, "repeat_A": {"[1-10]": 2.23, "[22-1]": 4.73}, "highest_hop": 3}}], "result": {"in the perfect crystal": {"carried_in_r²SCAN_by": "Ir in place of Mo, with one Mo vacancy", "activation_energy_eV": {"r²SCAN": 3.78, "PBEsol": 3.62, "RPBE": 3.36}}, "along [1-10]": {"carried_in_r²SCAN_by": "Ir as an interstitial, or on a site beside an interstitial Mo atom", "activation_energy_eV": {"r²SCAN": 2.52, "PBEsol": 2.48, "RPBE": 2.33}}, "along [22-1]": {"carried_in_r²SCAN_by": "Ir as an interstitial, or on a site beside an interstitial Mo atom"}, "segregation_energy_eV_negative_if_bound": {"r²SCAN": -1.48, "PBEsol": -1.41, "RPBE": -1.36}, "easiest_top_over_the_lowest_state_in_the_perfect_crystal_eV": {"r²SCAN": 1.04, "PBEsol": 1.07, "RPBE": 0.97}, "easiest_direction_less_the_perfect_crystal_eV": {"r²SCAN": -1.26, "PBEsol": -1.13, "RPBE": -1.03}, "with_the_segregation_energy_counted": {"about": "That difference plus the segregation energy is the change in the activation energy of the flux of Ir, while it's dilute and in equilibrium with the perfect crystal. A strongly bound one soon fills its sites, and then gains less.", "easiest_direction_less_the_perfect_crystal_eV": {"r²SCAN": -2.74, "PBEsol": -2.54, "RPBE": -2.39}, "agreement": "The methods agree on the sign. In r²SCAN, PBEsol and RPBE that flux has a lower activation energy along the boundary. They span 0.35 eV, or 13% of the largest."}, "log10_rates": {"about": "The common logarithm of (kT/h) exp(−E/kT), per second, with that activation energy as E. The prefactor is assumed, and entropies and correlation are left out, so it may be off by a few powers of ten.", "at_100_C": {"easiest direction": {"r²SCAN": -21.1, "PBEsol": -20.6, "RPBE": -18.6, "spread": 2.5}, "perfect crystal": {"r²SCAN": -38.2, "PBEsol": -36.0, "RPBE": -32.5, "spread": 5.7}}, "at_400_C": {"easiest direction": {"r²SCAN": -5.7, "PBEsol": -5.4, "RPBE": -4.3, "spread": 1.4}, "perfect crystal": {"r²SCAN": -15.2, "PBEsol": -14.0, "RPBE": -12.0, "spread": 3.2}}}}, "structures": {"of": "Ir as an interstitial, or on a site beside an interstitial Mo atom, at the boundary, relaxed in r²SCAN", "cell_A": [[8.9117, 0.0, 0.0], [0.0, 9.4523, 0.0], [0.0, 0.0, 27.2938]], "boundary_at_z_A": 13.65, "symbols": "Mo Mo Mo Mo Mo Mo Mo Mo Mo Mo Mo Mo Mo Mo Mo Mo Mo Mo Mo Mo Mo Mo Mo Mo Mo Mo Mo Mo Mo Mo Mo Mo Mo Mo Mo Mo Mo Mo Mo Mo Mo Mo Mo Mo Mo Mo Mo Mo Mo Mo Mo Mo Mo Mo Mo Mo Mo Mo Mo Mo Mo Mo Mo Mo Mo Mo Mo Mo Mo Mo Mo Mo Mo Mo Mo Mo Mo Mo Mo Mo Mo Mo Mo Mo Mo Mo Mo Mo Mo Mo Mo Mo Mo Mo Mo Mo Mo Mo Mo Mo Mo Mo Mo Mo Mo Mo Mo Mo Mo Mo Mo Mo Mo Mo Mo Mo Mo Mo Mo Mo Mo Mo Mo Mo Mo Mo Mo Mo Mo Mo Mo Mo Mo Mo Mo Mo Mo Mo Mo Mo Mo Mo Mo Mo Ir", "lowest_form_A": [[1.11, 3.7, 0.08], [1.11, 1.07, 0.3], [-1.11, 3.19, 1.47], [3.34, 0.53, 25.36], [-1.11, 3.08, 26.03], [5.57, 3.7, 0.08], [5.57, 1.07, 0.3], [3.34, 3.19, 1.47], [7.8, 0.53, 25.36], [3.34, 3.08, 26.03], [3.34, 8.43, 0.08], [3.34, 5.8, 0.3], [1.11, 7.92, 1.47], [5.57, 5.26, 25.36], [1.11, 7.8, 26.03], [7.8, 8.43, 0.08], [7.8, 5.8, 0.3], [5.57, 7.92, 1.47], [10.03, 5.26, 25.36], [5.57, 7.8, 26.03], [3.34, 0.62, 2.08], [1.11, 2.66, 2.85], [1.11, 0.06, 3.54], [3.34, 2.12, 4.33], [1.11, 4.25, 5.02], [1.11, 1.61, 5.78], [-1.12, 3.72, 6.5], [3.34, 1.08, 7.28], [1.11, 3.18, 7.97], [1.11, 0.56, 8.73], [-1.12, 2.66, 9.46], [3.35, 0.0, 10.22], [1.11, 2.13, 10.93], [-1.03, 4.22, 11.56], [3.29, 1.53, 12.33], [1.11, 0.99, 13.72], [1.26, 3.63, 13.84], [3.3, 1.5, 15.16], [-1.03, 4.17, 15.93], [1.11, 2.06, 16.55], [1.12, 4.69, 17.29], [-1.11, 2.58, 18.04], [1.11, 0.47, 18.75], [1.11, 3.1, 19.51], [3.34, 0.99, 20.21], [-1.12, 3.63, 21.0], [1.11, 1.52, 21.71], [1.11, 4.14, 22.46], [3.34, 2.02, 23.17], [-1.12, 4.68, 23.95], [1.11, 2.56, 24.66], [7.8, 0.62, 2.08], [5.57, 2.66, 2.85], [5.57, 0.06, 3.54], [7.8, 2.12, 4.33], [5.57, 4.24, 5.03], [5.57, 1.61, 5.79], [3.34, 3.72, 6.5], [7.79, 1.08, 7.28], [5.57, 3.19, 7.99], [5.57, 0.56, 8.76], [3.34, 2.66, 9.45], [7.79, -0.0, 10.22], [5.56, 2.15, 11.0], [3.23, 4.22, 11.59], [7.86, 1.51, 12.32], [5.57, 1.01, 13.73], [4.48, 3.59, 13.73], [7.85, 1.48, 15.16], [3.24, 4.16, 15.89], [5.56, 2.09, 16.5], [5.57, 4.68, 17.27], [3.34, 2.58, 18.05], [5.57, 0.48, 18.71], [5.57, 3.1, 19.49], [7.79, 0.99, 20.21], [3.34, 3.63, 21.0], [5.57, 1.52, 21.7], [5.57, 4.14, 22.45], [7.8, 2.02, 23.17], [3.34, 4.68, 23.95], [5.57, 2.56, 24.66], [5.57, 5.35, 2.08], [3.34, 7.38, 2.84], [3.34, 4.78, 3.54], [5.57, 6.85, 4.33], [3.34, 8.97, 5.03], [3.34, 6.34, 5.78], [1.11, 8.45, 6.49], [5.57, 5.8, 7.29], [3.35, 7.92, 8.0], [3.35, 5.29, 8.72], [1.11, 7.41, 9.45], [5.57, 4.75, 10.24], [3.35, 6.88, 10.96], [1.12, 8.88, 11.65], [5.58, 6.32, 12.36], [3.29, 5.86, 13.73], [3.34, 8.42, 14.01], [5.58, 6.24, 15.13], [1.12, 8.83, 15.8], [3.35, 6.8, 16.54], [3.35, 9.38, 17.25], [1.11, 7.33, 18.05], [3.34, 5.21, 18.77], [3.35, 7.83, 19.49], [5.57, 5.72, 20.21], [1.11, 8.36, 21.0], [3.34, 6.25, 21.71], [3.34, 8.87, 22.45], [5.57, 6.75, 23.16], [1.11, 9.41, 23.95], [3.34, 7.28, 24.66], [10.02, 5.35, 2.07], [7.8, 7.38, 2.84], [7.8, 4.78, 3.54], [10.02, 6.85, 4.32], [7.8, 8.97, 5.03], [7.8, 6.34, 5.78], [5.57, 8.45, 6.5], [10.03, 5.81, 7.27], [7.8, 7.91, 7.99], [7.79, 5.29, 8.72], [5.57, 7.4, 9.47], [10.03, 4.76, 10.19], [7.8, 6.87, 10.96], [5.58, 8.88, 11.72], [10.02, 6.39, 12.34], [7.89, 5.83, 13.74], [7.8, 8.39, 13.98], [10.02, 6.31, 15.15], [5.58, 8.82, 15.74], [7.8, 6.79, 16.55], [7.79, 9.38, 17.25], [5.57, 7.32, 18.02], [7.79, 5.21, 18.78], [7.79, 7.83, 19.5], [10.03, 5.72, 20.22], [5.57, 8.36, 20.99], [7.8, 6.25, 21.71], [7.8, 8.87, 22.45], [10.02, 6.75, 23.17], [5.57, 9.41, 23.95], [7.8, 7.28, 24.66], [-2.05, 3.43, 13.74]], "top_of_the_easiest_route_A": [[1.11, 3.7, 0.08], [1.11, 1.07, 0.3], [-1.11, 3.19, 1.47], [3.34, 0.53, 25.36], [-1.11, 3.08, 26.03], [5.57, 3.7, 0.08], [5.57, 1.07, 0.3], [3.34, 3.19, 1.47], [7.8, 0.53, 25.36], [3.34, 3.08, 26.03], [3.34, 8.43, 0.08], [3.34, 5.8, 0.3], [1.11, 7.92, 1.47], [5.57, 5.26, 25.36], [1.11, 7.8, 26.03], [7.8, 8.43, 0.08], [7.8, 5.8, 0.3], [5.57, 7.92, 1.47], [10.03, 5.26, 25.36], [5.57, 7.8, 26.03], [3.37, 0.63, 2.08], [1.15, 2.66, 2.85], [1.16, 0.06, 3.54], [3.4, 2.13, 4.32], [1.19, 4.26, 5.02], [1.2, 1.63, 5.78], [-1.02, 3.74, 6.5], [3.44, 1.09, 7.27], [1.23, 3.21, 7.98], [1.23, 0.57, 8.74], [-0.97, 2.7, 9.47], [3.48, 0.02, 10.21], [1.28, 2.12, 10.9], [-0.93, 4.2, 11.68], [3.48, 1.53, 12.32], [1.11, 1.01, 13.74], [2.0, 3.74, 12.95], [3.26, 1.54, 15.11], [-1.5, 4.16, 15.97], [1.01, 1.97, 16.62], [0.97, 4.64, 17.27], [-1.25, 2.56, 18.07], [1.01, 0.43, 18.76], [1.01, 3.08, 19.51], [3.26, 0.97, 20.21], [-1.19, 3.62, 21.01], [1.05, 1.5, 21.71], [1.06, 4.13, 22.46], [3.3, 2.01, 23.17], [-1.14, 4.67, 23.95], [1.1, 2.55, 24.66], [7.82, 0.63, 2.08], [5.6, 2.66, 2.85], [5.62, 0.06, 3.54], [7.86, 2.13, 4.33], [5.64, 4.26, 5.02], [5.66, 1.63, 5.78], [3.44, 3.74, 6.49], [7.9, 1.1, 7.29], [5.69, 3.2, 7.97], [5.7, 0.58, 8.74], [3.49, 2.67, 9.4], [7.92, 0.04, 10.26], [5.74, 2.16, 10.96], [3.74, 4.26, 11.48], [7.9, 1.67, 12.41], [5.59, 1.02, 13.73], [5.36, 3.64, 14.0], [7.66, 1.46, 15.19], [3.19, 4.12, 15.76], [5.41, 2.03, 16.55], [5.37, 4.66, 17.29], [3.21, 2.56, 18.04], [5.46, 0.45, 18.74], [5.46, 3.08, 19.51], [7.71, 0.97, 20.22], [3.26, 3.62, 21.0], [5.5, 1.5, 21.71], [5.52, 4.13, 22.46], [7.75, 2.01, 23.17], [3.32, 4.68, 23.95], [5.55, 2.55, 24.66], [5.6, 5.35, 2.07], [3.38, 7.39, 2.84], [3.39, 4.79, 3.54], [5.63, 6.86, 4.32], [3.41, 8.98, 5.03], [3.42, 6.36, 5.78], [1.21, 8.46, 6.5], [5.68, 5.83, 7.27], [3.45, 7.93, 7.99], [3.47, 5.32, 8.71], [1.24, 7.42, 9.47], [5.79, 4.8, 10.19], [3.48, 6.94, 10.95], [1.2, 8.95, 11.69], [5.73, 6.38, 12.36], [3.41, 5.85, 13.7], [3.27, 8.43, 14.06], [5.49, 6.31, 15.12], [1.01, 8.82, 15.76], [3.22, 6.78, 16.52], [3.23, 9.36, 17.25], [1.0, 7.29, 18.02], [3.21, 5.18, 18.74], [3.25, 7.8, 19.49], [5.48, 5.7, 20.22], [1.04, 8.34, 20.99], [3.28, 6.23, 21.7], [3.29, 8.86, 22.45], [5.53, 6.74, 23.17], [1.09, 9.4, 23.95], [3.32, 7.28, 24.66], [10.05, 5.35, 2.07], [7.83, 7.39, 2.85], [7.84, 4.79, 3.54], [10.09, 6.86, 4.33], [7.87, 8.98, 5.03], [7.88, 6.35, 5.79], [5.66, 8.46, 6.5], [10.13, 5.83, 7.28], [7.91, 7.93, 8.0], [7.94, 5.31, 8.74], [5.71, 7.44, 9.46], [10.18, 4.79, 10.23], [7.94, 6.9, 10.99], [5.71, 8.93, 11.68], [10.14, 6.43, 12.38], [7.79, 5.72, 13.76], [7.81, 8.34, 13.95], [9.95, 6.25, 15.12], [5.45, 8.83, 15.78], [7.67, 6.78, 16.55], [7.68, 9.36, 17.26], [5.45, 7.3, 18.04], [7.69, 5.19, 18.78], [7.7, 7.8, 19.5], [9.94, 5.7, 20.21], [5.49, 8.34, 21.0], [7.73, 6.24, 21.71], [7.74, 8.86, 22.45], [9.98, 6.74, 23.16], [5.54, 9.4, 23.95], [7.78, 7.28, 24.66], [0.39, 3.53, 14.61]]}, "run_times": ["search for forms and paths on the learned potential PET-MAD, 41 runs (127 to 145 atoms): 1 to 1,742 s each on 8 vCPUs (AMD EPYC 9755).", "search for forms and paths on the learned potential PET-MAD, 3 runs (143 to 145 atoms): 79 to 7,958 s each on 16 vCPUs (AMD EPYC 9755, Intel Xeon Platinum 8375C).", "force constants on the learned potential PET-MAD, from which DFT's optimiser starts, 34 runs (143 to 145 atoms): 46 to 255 s each on 8 vCPUs (AMD EPYC 9755).", "r²SCAN relaxations of forms, paths and saddles in the DFT code, 45 runs (143 to 145 atoms): 23 to 221 s each on one H100.", "r²SCAN single point, with a search for lower electronic states, in the DFT code, 30 runs (127 to 145 atoms): 46 to 106 s each on one H100.", "PBEsol stresses of the perfect crystal, for its lattice, in the DFT code (1 atoms): 5 s on 16 vCPUs (AMD EPYC).", "PBEsol single point, with a search for lower electronic states, in the DFT code, 14 runs (127 to 145 atoms): 22 to 44 s each on one H100.", "RPBE stresses of the perfect crystal, for its lattice, in the DFT code (1 atoms): 4 s on 16 vCPUs (AMD EPYC).", "RPBE single point, with a search for lower electronic states, in the DFT code, 14 runs (127 to 145 atoms): 16 to 29 s each on one H100.", "r²SCAN relaxations of forms, paths and saddles in the DFT code, 6 runs (127 to 128 atoms): 240 to 990 s each on 16 vCPUs (AMD EPYC 9755, Intel Xeon 6975P-C).", "r²SCAN single point, with a search for lower electronic states, in the DFT code (128 atoms): 310 s on 16 vCPUs (AMD EPYC).", "PBEsol single point, with a search for lower electronic states, in the DFT code (128 atoms): 200 s on 16 vCPUs (AMD EPYC).", "RPBE single point, with a search for lower electronic states, in the DFT code (128 atoms): 136 s on 16 vCPUs (AMD EPYC)."]}